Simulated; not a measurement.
{"formula": "BaCaZnP2", "space_group": "Cmc2_1", "property": "Seebeck coefficient against doping and temperature", "of": {"carriers": "electrons"}, "method": {"name": "Boltzmann equation at a constant relaxation time, on HSE06's bands with spin–orbit coupling, as our own script fitted them to its levels and r²SCAN's", "program": "The DFT code and BoltzTraP2 26.3.1", "known_error": "In our tests on 16 doped crystals with gaps under 1 eV in r²SCAN, it missed 66 measured coefficients by 20 μV/K in the median, and nine in ten by under 70. Our checks add no k-points between the lines that a note describes, so a value can occasionally be off by several times what they show, above all where many bands cross near an edge, as in a supercell."}, "notes": ["Each mass is that of one parabolic band with as many electrons and the same conductivity or Seebeck coefficient.", "The values without an axis are for grains of all orientations side by side.", "While one sign of carrier conducts, the coefficient depends on how the relaxation time changes with energy, and not on its length. The second set of values has scattering in proportion to the density of states, which in doped crystals missed measurements by more, nearly always falling short, and sometimes had the wrong sign.", "Doping only moves the Fermi level in the static crystal's bands, which is crude at 10²¹ per cm³. Phonon drag and polarons are left out, and whether the crystal can be so doped or so heated isn't calculated."], "caution": "Some of these results are doubtful; see the notes after them.", "values": {"net_doping_per_cm3": [1e+18, 1e+19, 1e+20, 1e+21], "seebeck_coefficient_microvolt_per_K": {"300 K": [-392, -203, -65, null], "600 K": [-485, -290, -121, null], "900 K": [-542, -348, -168, -77]}, "seebeck_coefficient_with_scattering_by_density_of_states_microvolt_per_K": {"300 K": [-345, -159, -35, null], "600 K": [-431, -237, -72, null], "900 K": [-480, -285, -104, 8]}, "seebeck_coefficient_by_axis_microvolt_per_K": {"a": {"300 K": [-393, -204, -66, null], "600 K": [-487, -292, -123, null], "900 K": [-546, -351, -172, -69]}, "b": {"300 K": [-392, -202, -62, null], "600 K": [-480, -284, -110, null], "900 K": [-527, -332, -146, -87]}, "c": {"300 K": [-390, -201, -64, null], "600 K": [-482, -287, -118, null], "900 K": [-536, -345, -167, -106]}}, "conductivity_over_relaxation_time_1e18_per_ohm_m_s": {"300 K": [0.083, 0.82, 7.4, null], "600 K": [0.078, 0.77, 7.1, null], "900 K": [0.072, 0.71, 6.6, 43]}, "conductivity_over_relaxation_time_by_axis_1e18_per_ohm_m_s": {"a": {"300 K": [0.18, 1.8, 16, null], "600 K": [0.17, 1.7, 16, null], "900 K": [0.16, 1.6, 15, 99]}, "b": {"300 K": [0.029, 0.29, 2.5, null], "600 K": [0.027, 0.26, 2.3, null], "900 K": [0.023, 0.23, 2.1, 7.8]}, "c": {"300 K": [0.041, 0.4, 3.6, null], "600 K": [0.038, 0.37, 3.4, null], "900 K": [0.034, 0.34, 3.1, 22]}}, "undoped_seebeck_coefficient_microvolt_per_K": {"600 K": -260, "900 K": -182}, "undoped_seebeck_coefficient_with_scattering_by_density_of_states_microvolt_per_K": {"600 K": -740, "900 K": -531}, "undoped_seebeck_coefficient_by_axis_microvolt_per_K": {"a": {"600 K": -711, "900 K": -488}, "b": {"600 K": -395, "900 K": -205}, "c": {"600 K": 530, "900 K": 371}}, "undoped_conductivity_over_relaxation_time_1e18_per_ohm_m_s": {"600 K": 5.2e-05, "900 K": 0.0045}, "undoped_conductivity_over_relaxation_time_by_axis_1e18_per_ohm_m_s": {"a": {"600 K": 8.8e-05, "900 K": 0.0078}, "b": {"600 K": 1.6e-05, "900 K": 0.0014}, "c": {"600 K": 5.3e-05, "900 K": 0.0044}}, "undoped_carriers_of_each_sign_per_cm3": {"600 K": 430000000000000.0, "900 K": 4e+16}, "fermi_level_above_the_conduction_band_bottom_eV": {"300 K": [-0.05, 0.02, 0.16, null], "600 K": [-0.16, -0.04, 0.14, null], "900 K": [-0.3, -0.11, 0.11, 0.5]}, "conductivity_mass_in_electron_masses": {"300 K": [0.34, 0.34, 0.38, null], "600 K": [0.36, 0.37, 0.4, null], "900 K": [0.39, 0.4, 0.43, 0.66]}, "seebeck_mass_in_electron_masses": {"300 K": [0.46, 0.46, 0.48, null], "600 K": [0.47, 0.47, 0.49, null], "900 K": [0.49, 0.5, 0.52, 0.88]}, "highest_power_factor_over_relaxation_time_1e10_W_per_m_K2_s": {"300 K": 3.8, "600 K": 11, "900 K": 25}, "doping_at_that_power_factor_per_cm3": {"300 K": 3e+19, "600 K": 9e+20, "900 K": 1e+21}, "seebeck_coefficient_at_that_power_factor_microvolt_per_K": {"300 K": -130, "600 K": -52, "900 K": -77}, "with_a_coefficient_of_at_least_100_microvolt_per_K": {"highest_power_factor_over_relaxation_time_1e10_W_per_m_K2_s": {"600 K": 10, "900 K": 20}, "doping_at_that_power_factor_per_cm3": {"600 K": 8e+19, "900 K": 4e+20}, "seebeck_coefficient_at_that_power_factor_microvolt_per_K": {"600 K": -135, "900 K": -101}}, "gap_of_these_bands_eV": 1.18}, "structure": {"cell": {"a": 4.205, "b": 16.826, "c": 6.932}, "sites": [["Ba", "4a", 0, 0.2021, 0], ["Ca", "4a", 0, 0.0251, 0.2988], ["Zn", "4a", 0, 0.4114, 0.1404], ["P", "4a", 0, 0.1563, 0.5543], ["P", "4a", 0, 0.446, 0.5078]], "relaxed_in": "r²SCAN+rVV10", "starting_structure": "a calculated one from the Open Quantum Materials Database"}, "ground_state": {"method": "r²SCAN+rVV10", "program": "dft", "energy_above_hull_meV_per_atom": 0, "magnetic_order": "none"}, "notes_on_the_results": {"notes": ["The bands are r²SCAN's, corrected by a fit to HSE06's own levels at 42 k-points. Near the edges the fit misses a point that is left out of it by about 6 meV, on average.", "The bands have a gap of 1.18 eV, against a gap of 0.86 eV in r²SCAN with spin–orbit coupling.", "Within 0.3 eV of their bottom, the conduction bands have minima at the zone-boundary point k = (0, 1, 0) (one valley). Here k is in the reciprocal axes of the conventional cell. Valleys with a barrier of under 15 meV between them count as one. Where two bands cross, the interpolation can make the crossing look like a valley.", "The sums count the calculated bands' states within 1.2 eV of the band edges, with BoltzTraP2's limit on the Fermi function's argument (fd._FD_XMAX) set to 60. For the second set, our script finds the mean squared velocity at each energy in bins of 0.005 meV, on up to eight randomly shifted k-meshes.", "BoltzTraP2 interpolated the bands from 336 k-points that symmetry leaves distinct, and misses further points near the edges by about 1 meV. The crystal's lattice planes lie up to 8.4 Å apart, so each k-point near a band edge was put on a line of 12 across the zone, at right angles to those planes. As a check, the sums were repeated with lines of half as many, and with a Fourier series that is smoother from one line to the next, each time with other random shifts. That changes the given tables of Seebeck coefficients and conductivities by 2% or less, with a coefficient's size taken as at least 86 μV/K and at most 500.", "The undoped values hang on the gap, and the coefficient above all on the assumption that electrons and holes have the same relaxation time. At 600 and 900 K they hold only for a perfect crystal, since a real one's defects can outnumber so few carriers. At 300 K so few carriers cross the gap that they aren't given.", "A null Seebeck coefficient at one doping is where the Fermi level would lie over 0.5 eV beyond the gap, which wasn't calculated.", "The highest power factor is sought among the dopings of 10¹⁷ to 10²¹ per cm³ that give the coefficient the carriers' own sign, and leave the Fermi level within 0.5 eV of the gap. At 600 and 900 K it is still rising at one of those limits. At 600 and 900 K its coefficient is under 100 μV/K in size, so the carriers' own conduction of heat would leave a poor thermoelectric.", "The remaining notes are on the crystal's structure and ground state.", "At its size, the gap in r²SCAN+rVV10 is typically 20 to 40% too narrow, by our tests, and can be under half the real one."]}, "run_times": {"this_property": ["r²SCAN single point, 2 runs (10 atoms): 11 s (48 k-points) and 21 s (162 k-points) on 4 vCPUs (AMD EPYC).", "r²SCAN single point with band energies (10 atoms, 135 k-points, bands at 99 k-points): 15 s on 16 vCPUs (AMD EPYC).", "r²SCAN single point with band energies (10 atoms, 135 k-points, bands at 8 k-points): 18 s on 4 vCPUs (AMD EPYC).", "r²SCAN+SOC single point with band energies, 4 runs (10 atoms, 120 k-points): from 17 s (bands at 40 k-points) to 33 s (bands at 85 k-points) on 16 vCPUs, summing to 1.7 min.", "Gaussian-process model of a hybrid's correction to the bands, 3 runs: 1 to 2 s each on 4 vCPUs (AMD EPYC), summing to 5 s.", "HSE06+SOC single point with band energies, 2 runs (10 atoms, 36 k-points, light settings): 2.2 min (bands at 12 k-points) and 6.2 min (bands at 18 k-points) on 16 vCPUs.", "r²SCAN+SOC single point with band energies (10 atoms, 120 k-points, bands at 140 k-points): 80 s on 16 vCPUs (Intel Xeon).", "BoltzTraP2, band interpolation and Boltzmann transport, 3 runs (10 atoms, 14 bands): from 15 s to 25 s (both of those: 336 irreducible k-points) on 4 vCPUs (AMD EPYC), summing to 62 s.", "BoltzTraP2, band interpolation and search for valleys (10 atoms, 14 bands, 202 irreducible k-points): 6 s on 4 vCPUs (AMD EPYC).", "Together these used 3.2 vCPU-hours."]}}